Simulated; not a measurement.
{"formula": "CrTh3N6", "space_group": "Cmc2_1", "property": "orbital make-up of the electronic states", "method": {"name": "r²SCAN, with Löwdin's projections of the states", "program": "our DFT code", "known_error": "In our tests on 61 crystals, our DFT code and VASP agreed within 0.05 eV on a centre and 1 point on a share nine times in ten, but another choice of orbitals often changes a share by 10 to 60% of itself, and typically moves a centre by 0.1 eV, or by 0.3 for an early metal's d and 0.7 for a metal's p."}, "notes": ["Our DFT code projects the states on free atoms' orbitals, made orthogonal by Löwdin's method, and our own script averages over energy, so counts and shares are approximate.", "A shell's centre is the mean energy of the middle 80% of its filled states, over all its element's atoms, and its marks are the means around their 10% and 90% points. Its count includes its share of the bonds, so a formally empty shell has one too.", "What a shell has below the lowest energy that is counted, as in the 2s bands of N, O and F, is left out, so its count can be short.", "Energies are from the valence-band top, and states are counted down to −12 eV. A shell may have gaps between its marks, so its centre is a mean and needn't be a level. Weight in a distant band can pull a mark far out, and the centre too.", "The shares of the highest filled and the lowest empty state are means over any states that are degenerate with them. Those within 0.3 eV can differ, since a flatter band nearby can outweigh that state.", "In reality the 5f states of Th are much changed by spin–orbit coupling and by correlation, which are left out, so their figures are only a rough guide.", "The rest of the states lies in shells that aren't named, such as most elements' outer s, or in no orbital, as between the atoms. Most metals' empty p shells aren't projected on, so their neighbours' counts and shares take in part of that weight.", "The d shell of Th is wide enough to take in part of the neighbours' states, so its weight in the filled states can be too high.", "The f shell of Th is empty in the free atom, so its count is mixed in from other states, and its weight in the filled states depends much on the projection.", "r²SCAN puts the empty f levels of Th too low, so their share of the lowest empty states can be too high.", "These states are calculated without spin–orbit coupling, which would split Th 5f and Th 6d.", "The remaining notes are on the crystal's structure and ground state.", "The gap in r²SCAN is typically 20 to 30% too narrow, by our tests."], "values": {"filled_shells": {"Cr 3d": {"electrons_per_atom": 4.2, "centre_eV": -3.5, "lower_mark_eV": -4.2, "upper_mark_eV": -1.9}, "Th 6d": {"electrons_per_atom": 1.7, "centre_eV": -2.64, "lower_mark_eV": -6.6, "upper_mark_eV": -1.1}, "Th 5f": {"electrons_per_atom": 0.7, "centre_eV": -1.42, "lower_mark_eV": -4.6, "upper_mark_eV": -0.4}, "N 2p": {"electrons_per_atom": 3.9, "centre_eV": -2.13, "lower_mark_eV": -3.9, "upper_mark_eV": -0.5}}, "shares_within_0.3_eV_of_the_valence_band_top_percent": {"N 2p": 76, "Th 5f": 14, "Th 6d": 4, "Cr 3d": 2, "the rest": 5}, "shares_within_0.3_eV_of_the_conduction_band_bottom_percent": {"Cr 3d": 51, "N 2p": 24, "Th 6d": 12, "Th 5f": 8, "the rest": 5}, "shares_of_the_highest_filled_state_percent": {"N 2p": 73, "Th 5f": 16, "Th 6d": 4, "Cr 3d": 3, "the rest": 4}, "shares_of_the_lowest_empty_state_percent": {"Cr 3d": 57, "N 2p": 20, "Th 6d": 12, "Th 5f": 5, "the rest": 6}}, "structure": {"cell": {"a": 9.318, "b": 11.832, "c": 5.622}, "sites": [["Cr", "4a", 0, 0.1943, 0], ["Th", "4a", 0, 0.3962, 0.422], ["Th", "8b", 0.1996, 0.1061, 0.4465], ["N", "4a", 0, 0.0578, 0.1104], ["N", "4a", 0, 0.2077, 0.689], ["N", "8b", 0.1449, 0.2563, 0.1438], ["N", "8b", 0.1594, 0.4929, 0.6889]], "relaxed_in": "r²SCAN", "starting_structure": "a calculated one from the Alexandria database"}, "ground_state": {"method": "r²SCAN", "program": "our DFT code", "energy_above_hull_meV_per_atom": 0, "magnetic_order": "none"}, "run_times": {"this_property": ["Our DFT code, r²SCAN single point with density of states (20 atoms, 80 k-points, 640-point k-mesh for the density of states): 2.1 min on 16 vCPUs (Intel Xeon)."]}}